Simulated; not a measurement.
{"formula": "HfSnS3", "space_group": "Pnma", "property": "vacancy", "of": {"defect": "Sn vacancy", "charge": 0}, "method": {"name": "r²SCAN+rVV10 supercell, relaxed in a fixed cell", "program": "dft", "known_error": "In 25 pure metals the vacancy's energy was 0.3 eV from the measured one on average and up to 1.1 eV off, and five vacancies other than O's in compounds with a gap were 0.2 to 1.1 eV too low; no alloy or metallic compound was checked, and of magnetic compounds only two oxides, whose O vacancies were 0.3 and 0.9 eV too high."}, "notes": ["It is in a supercell of 80 atoms that repeats every 11.8 Å.", "In the compound the chemical potential of Sn is at most its element's, and wherever it is lower, the vacancy costs less by as much.", "Only the neutral defect was calculated, though in a crystal with a gap a charged one may cost less.", "The values leave out spin–orbit coupling.", "The remaining notes are on the crystal's structure and ground state.", "The gap in r²SCAN+rVV10 is typically 20 to 30% too narrow, by our tests."], "caution": "Some of these results are doubtful; see the notes after them.", "values": {"formation_energy_with_its_atom_put_in_its_element_eV": 2.59, "element_as": "grey Sn (space group Fd-3m)", "change_of_net_moment_muB": 0.0}, "structure": {"cell": {"a": 9.232, "b": 3.694, "c": 13.888}, "sites": [["Hf", "4c", 0.1604, 0.25, 0.0498], ["Sn", "4c", 0.0439, 0.25, 0.6712], ["S", "4c", 0.0142, 0.25, 0.8933], ["S", "4c", 0.1723, 0.25, 0.4942], ["S", "4c", 0.2691, 0.25, 0.2158]], "relaxed_in": "r²SCAN+rVV10", "starting_structure": "a measured one from the Crystallography Open Database"}, "ground_state": {"method": "r²SCAN+rVV10", "program": "dft", "energy_above_hull_meV_per_atom": 0, "magnetic_order": "none"}, "notes_on_the_results": {"notes": ["With no atom moved, it would take 3.19 eV in a run without spin, and perhaps far less with spin. In the unrelaxed cell, electrons or holes crowd the bands, for which our own rough estimate has taken 0.26 eV off. Without such corrections, relaxing gains 0.87 eV.", "Relaxing moves the nearest atoms: 4 S by between 0.98 Å inwards and 0.26 Å outwards. The distances that shorten by 0.4 Å or more, to under 3.6 Å, are 1 S–S from 3.63 to 2.11 Å and 1 S–Sn from 3.56 to 3.04 Å.", "The crystal's gap in r²SCAN+rVV10 is 1.26 eV, and the vacancy leaves no level deep in it, and no free electrons or holes.", "A learned potential (PET-OMat) gave DFT its first guess. It also pushed the atoms around this vacancy to look for other minima, and the lowest that it reached in that way led DFT to the form that counts. Such a search can miss a still lower one. Three further starting structures for DFT had a new bond between two of the vacancy's anions. Those gave no clearly lower form. Also relaxed: the same site from its first guess, 0.20 eV higher (its largest move is Sn's 0.25 Å); the same site from a starting structure with bonded anions, 0.58 eV higher (its largest move is S's 0.83 Å and its shortest new contact is S–S at 2.11 Å)."]}, "run_times": {"this_property": ["The learned potential PET-OMat, relaxations of a supercell with a vacancy (79 atoms, 1 defect position): 33 s on 16 vCPUs (Intel Xeon).", "r²SCAN+rVV10 relaxation in a fixed cell, 6 runs (4 k-points): from 37 s (79 atoms, 5 steps) to 80 s (79 atoms, 9 steps) on 16 vCPUs (AMD EPYC), summing to 5.3 min.", "r²SCAN+rVV10 single point, 12 runs (79 atoms): from 22 s (4 k-points) to 57 s (4 k-points, spin-polarised) on 16 vCPUs (AMD EPYC), summing to 9.0 min.", "r²SCAN+rVV10 single point (20 atoms, 32 k-points): 19 s on 4 vCPUs (AMD EPYC).", "Together these used 4.0 vCPU-hours.", "Its runs, timed or not, include those on the perfect crystal, but not any shared ones behind its element's energy."]}}